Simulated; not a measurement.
{"conductor": "TaAs (TaAs type)", "space_group": "I4_1md (109)", "shape": "a free-standing wire along [100]", "atoms_in_the_bare_cut's_repeat": "Ta8As8", "nominal_diameter_nm_at_r²SCAN's_lattice": 1.01, "series": ["The wires of TaAs (TaAs type) along [100]"], "about": "The ballistic conductance counts the channels that are open along the current, with the atoms at rest. It's the most that this perfect periodic structure could pass, with ideal contacts, and isn't a resistivity: a real line conducts far less once it's longer than a mean free path, and roughness can scatter its surface's states most.", "method": "Plane-wave PAW DFT in VASP, in r²SCAN, PBEsol, RPBE and PBEsol+SOC, at 450 eV, with the datasets As and Ta_pv, about 11 Å of vacuum and no dipole correction. The structure is r²SCAN's, and in PBEsol and RPBE it's scaled evenly to that method's own bulk volume, without being relaxed again. PBEsol+SOC adds spin–orbit coupling to PBEsol's converged potential, without further self-consistency. The self-consistent run, which gives the work function, has a Gaussian smearing of 0.06 eV, and k-points that span 60 Å or more. In its fixed potential we took the bands and their slopes at 67 k-points in r²SCAN, on a mesh that is 3 times as fine near the Fermi level. Our own script then continued each level linearly across its cell of that mesh, found the chemical potential at 300 K, and averaged the number of open channels over the electrons' energies. The bulk's values are calculated likewise, along the same direction, with our tests' finer mesh and shorter step, which may still leave them a few per cent too high. The nominal diameter and cross-section are those of a cylinder that holds the conductor's atoms at the bulk's mean volume for an atom. The excess energy is at 0 K, over as much of the bulk crystal as its atoms make. 1 fΩ m² is 10⁻¹⁵ Ω m², and one quantum is 77.5 µS.", "structure_found_by": "Of the round cuts of about this diameter through the crystal, we took the one that breaks the fewest bonds for its girth and keeps near the formula, by a count of bonds and not by DFT. It keeps r²SCAN's bulk lattice along its axis, in the shortest repeat. PBEsol relaxed all its atoms, both as cut and from a shaken start with no symmetry. The shaken one ended 0.675 eV lower, and r²SCAN then relaxed that. Longer repeats and other packings weren't searched, so it needn't be the lowest form, and a real wire might reconstruct or break up. r²SCAN's relaxation has 0.1 eV of smearing, and k-points that span 40 Å or more. With those it also tried a start with parallel moments and one with mixed signs. No moment of 0.1 μB stayed that lowers the cell by 3 meV, so the final runs start with no spin. r²SCAN was also searched again with its final run's settings, from parallel and mixed moments, and the lowest settled state is taken if it's over 3 meV lower, in that method alone and with no further relaxation.", "tests": "Our sums gave free electrons' exact conductance within 1% in one, two and three dimensions, but they can miscount at a node or a small gap, usually upwards, unless the mesh there is very fine. Several metals' bulk conductances are within about 1% of those that a second code, our DFT code, gave by another method, and CoSi's and CuAl2's within 3%. A finer mesh moved most tested bulks' by at most about 1%. In six wires, of Cu, Ru, Mo, NiAl, CoSi and NbAs, a cutoff of 600 eV, 5 Å more vacuum or denser k-points in the self-consistent run moved r²SCAN's conductance by at most 1.3%, its excess energy by 0.2% and its work function by 0.09 eV (2%). Two other settings matter more. ", "lab_check": "The conductance hasn't been checked against measurements. The work functions missed our check, on 24 clean faces of ten elements, in films of 1.5 nm or more, against Derry, Kern and Worth's recommended values (as arXiv:1902.07811 quotes them). On average r²SCAN's were 0.28 eV (5.9%) off, PBEsol's 0.20 eV (4.2%) and RPBE's 0.41 eV (8.7%), mostly too low, where our mark was 5%. Their changes between faces were 38 to 43% off, against a mark of 35%, though about 89% had the right sign.", "doubts": ["Some of these results are doubtful; see the notes after them."], "results": {"r²SCAN": {"ballistic_conductance_along": {"[100]": {"in_quanta_of_2e2_over_h": 2.62, "per_area_of_the_cross_section_per_fOhm_m2": 0.252, "the_bulk's_per_fOhm_m2": 0.0381, "over_the_bulk's": 6.61, "quanta_with_the_chemical_potential_shifted_by_eV": {"-0.2": 2.8, "-0.1": 2.06, "+0.1": 2.41, "+0.2": 2.37}, "conductivity_over_the_bulk's_if_all_states_had_one_lifetime": 3.15}}, "density_of_states_at_the_chemical_potential_per_eV_and_atom_of_the_conductor": 0.526, "the_bulk's_density_of_states": 0.0314, "work_function_eV": 4.31, "excess_energy_eV_per_atom": 0.772, "excess_energy_per_nominal_surface_J_m2": 1.8}, "PBEsol": {"lengths_scaled_by": 0.994, "ballistic_conductance_along": {"[100]": {"in_quanta_of_2e2_over_h": 3.02, "per_area_of_the_cross_section_per_fOhm_m2": 0.293, "the_bulk's_per_fOhm_m2": 0.0376, "over_the_bulk's": 7.79, "quanta_with_the_chemical_potential_shifted_by_eV": {"-0.2": 3.38, "-0.1": 2.57, "+0.1": 2.79, "+0.2": 3.66}, "conductivity_over_the_bulk's_if_all_states_had_one_lifetime": 3.32}}, "density_of_states_at_the_chemical_potential_per_eV_and_atom_of_the_conductor": 0.551, "the_bulk's_density_of_states": 0.0321, "work_function_eV": 4.32, "excess_energy_eV_per_atom": 0.835, "excess_energy_per_nominal_surface_J_m2": 1.97}, "RPBE": {"lengths_scaled_by": 1.0099, "ballistic_conductance_along": {"[100]": {"in_quanta_of_2e2_over_h": 2.81, "per_area_of_the_cross_section_per_fOhm_m2": 0.264, "the_bulk's_per_fOhm_m2": 0.0378, "over_the_bulk's": 7.0, "quanta_with_the_chemical_potential_shifted_by_eV": {"-0.2": 3.47, "-0.1": 2.44, "+0.1": 2.43, "+0.2": 3.33}, "conductivity_over_the_bulk's_if_all_states_had_one_lifetime": 3.07}}, "density_of_states_at_the_chemical_potential_per_eV_and_atom_of_the_conductor": 0.582, "the_bulk's_density_of_states": 0.0355, "work_function_eV": 4.15, "excess_energy_eV_per_atom": 0.643, "excess_energy_per_nominal_surface_J_m2": 1.47}, "PBEsol+SOC": {"lengths_scaled_by": 0.994, "ballistic_conductance_along": {"[100]": {"in_quanta_of_2e2_over_h": 2.96, "per_area_of_the_cross_section_per_fOhm_m2": 0.287, "the_bulk's_per_fOhm_m2": 0.0291, "over_the_bulk's": 9.88, "quanta_with_the_chemical_potential_shifted_by_eV": {"-0.2": 2.99, "-0.1": 2.31, "+0.1": 2.88, "+0.2": 3.66}, "conductivity_over_the_bulk's_if_all_states_had_one_lifetime": 5.54}}, "density_of_states_at_the_chemical_potential_per_eV_and_atom_of_the_conductor": 0.583, "the_bulk's_density_of_states": 0.038}}, "agreement_on_the_conductance_per_area": {"[100]": {"range_across_methods_as_percent_of_their_mean": 15, "it_is": "above the bulk's in every method"}}, "inside_the_wire": {"about": "In r²SCAN. The shares of the conductance along [100] weigh each state by its projections on the atoms' spheres, which favour d orbitals.", "a_bond_joins_atoms_of_the_ideal_cut_within_A": 3.13, "percent_of_the_bulk's_bonds_lost": 23, "mean_change_in_a_bond's_length_percent": 3.2, "widest_distance_across_between_nuclei_A": 9.9, "percent_of_atoms_that_lost_a_bond": 62, "percent_of_the_conductance_on_those": 70}, "structure_in_r²SCAN": {"repeat_A": [[3.4446, 0.0, 0.0]], "currents'_directions": {"[100]": [1.0, 0.0, 0.0]}, "atoms_A": [["Ta", 0.103, 5.103, 8.161], ["As", 1.826, 3.572, 9.284], ["As", 1.824, 7.195, 8.895], ["As", 1.825, 5.503, 6.118], ["Ta", 1.825, 5.441, 11.061], ["Ta", 0.103, 1.975, 8.202], ["Ta", 0.102, 9.411, 8.812], ["Ta", 0.103, 3.473, 5.946], ["As", 0.104, 3.85, 12.33], ["Ta", 0.102, 7.618, 6.829], ["As", 0.102, 7.159, 12.042], ["As", 1.826, 1.558, 6.279], ["Ta", 1.827, 2.168, 11.289], ["As", 1.824, 9.665, 6.751], ["Ta", 1.824, 8.707, 10.9], ["As", 0.104, 0.491, 10.4]]}, "notes_on_the_results": {"doubts": ["An atom moved by 1.9 Å from the ideal cut, so this has partly rebuilt itself, and may no longer have the named faces or the crystal's packing."]}, "run_times": ["r²SCAN relaxation of a bulk crystal, in VASP, 2 runs (4 atoms): 40 to 210 s each on 16 vCPUs (AMD EPYC, Intel Xeon).", "r²SCAN bands of a bulk crystal, in VASP (4 atoms): 4,502 s on 32 vCPUs (Intel Xeon).", "PBEsol relaxation of a bulk crystal, in VASP, 2 runs (4 atoms): 20 to 116 s each on 16 vCPUs (AMD EPYC).", "PBEsol bands of a bulk crystal, in VASP (4 atoms): 2,964 s on 32 vCPUs (AMD EPYC).", "RPBE relaxation of a bulk crystal, in VASP, 2 runs (4 atoms): 23 to 119 s each on 16 vCPUs (AMD EPYC).", "RPBE bands of a bulk crystal, in VASP (4 atoms): 3,345 s on 32 vCPUs (AMD EPYC).", "PBEsol bands with spin–orbit coupling of a bulk crystal, in VASP (4 atoms): 20,873 s on 32 vCPUs (Intel Xeon).", "PBEsol relaxation of a wire, in VASP, which ended unfinished, 3 runs (16 atoms): 765 to 889 s each on 32 vCPUs (AMD EPYC, Intel Xeon).", "PBEsol relaxation of a wire, in VASP, 2 runs (16 atoms): 136 to 284 s each on 32 vCPUs (AMD EPYC).", "r²SCAN relaxation of a wire, in VASP (16 atoms): 177 s on 32 vCPUs (AMD EPYC).", "r²SCAN single point of a wire, in VASP, 4 runs (16 atoms): 277 to 839 s each on 32 vCPUs (AMD EPYC, Intel Xeon).", "r²SCAN bands of a wire, in VASP (16 atoms): 1,040 s on 32 vCPUs (AMD EPYC).", "r²SCAN single point of a bulk crystal, in VASP (4 atoms): 220 s on 16 vCPUs (AMD EPYC).", "PBEsol bands of a wire, in VASP (16 atoms): 478 s on 32 vCPUs (Intel Xeon).", "PBEsol single point of a bulk crystal, in VASP (4 atoms): 96 s on 16 vCPUs (Intel Xeon).", "RPBE bands of a wire, in VASP (16 atoms): 416 s on 32 vCPUs (Intel Xeon).", "RPBE single point of a bulk crystal, in VASP (4 atoms): 68 s on 16 vCPUs (AMD EPYC).", "PBEsol bands with spin–orbit coupling of a wire, in VASP (16 atoms): 1,556 s on 32 vCPUs (Intel Xeon)."]}